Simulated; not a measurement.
{"formula": "Cu2MnGeTe2S2", "space_group": "Fmm2", "property": "electric field gradients and quadrupole couplings", "method": {"name": "r²SCAN", "program": "dft", "known_error": "In our tests on 74 crystals, none a known magnet or with a U, 83 quadrupole couplings lay typically 10% from the measured ones, but small ones can be far off, and in four salts with nearly degenerate d orbitals Fe's Mössbauer splittings were mostly 1.6 to 3 times too large."}, "notes": ["The gradients are for atoms at rest. Vzz is the tensor's principal value of largest size. A coupling is the size of eQVzz/h, for the isotope's tabulated quadrupole moment Q (Stone, IAEA, INDC(NDS)-0833, 2021).", "Spin–orbit coupling is left out, which can move the gradients at and beside Te. In our tests it moved some heavy elements' by next to nothing, and Bi's in Bi₂Se₃ by over half.", "The gradients are those of the magnetic state, whose order, uneven filling of the orbitals or slight distortion can give a site a gradient or an asymmetry that the structure's symmetry forbids. Where it makes a site's atoms differ, the largest is given. An NQR line leaves out the hyperfine field of that order, which would split it.", "The remaining notes are on the crystal's structure and ground state.", "r²SCAN can choose the wrong magnetic order, or give one to a crystal that really has none."], "caution": "The crystal's structure or ground state is in some doubt; see the notes after the results.", "values": {"sites": {"Cu": {"Vzz_1e21_V_per_m2": 2.19, "asymmetry": 0.37, "Vzz_axis": "at 82° to its shortest bond (to S)", "isotope": "63Cu", "quadrupole_coupling_size_MHz": 11.6, "highest_NQR_line_MHz": 5.95}, "Mn": {"Vzz_1e21_V_per_m2": -4.03, "asymmetry": 0.17, "isotope": "55Mn", "quadrupole_coupling_size_MHz": 32.1, "highest_NQR_line_MHz": 9.58}, "Ge": {"Vzz_1e21_V_per_m2": -3.64, "asymmetry": 0.58, "isotope": "73Ge", "quadrupole_coupling_size_MHz": 17.2, "highest_NQR_line_MHz": 2.79}, "Te": {"Vzz_1e21_V_per_m2": 50.4, "asymmetry": 0.3}, "S": {"Vzz_1e21_V_per_m2": 11.9, "asymmetry": 0.38, "isotope": "33S", "quadrupole_coupling_size_MHz": 20.0, "highest_NQR_line_MHz": 10.3}}}, "structure": {"cell": {"a": 8.095, "b": 8.122, "c": 11.183}, "sites": [["Cu", "8b", 0.25, 0.25, 0], ["Mn", "4a", 0, 0, 0.1909], ["Ge", "4a", 0, 0, 0.7198], ["Te", "8c", 0, 0.246, 0.3574], ["S", "8d", 0.2284, 0, 0.5955]], "relaxed_in": "r²SCAN", "starting_structure": "a calculated one from the Open Quantum Materials Database"}, "ground_state": {"method": "r²SCAN", "program": "dft", "energy_above_hull_meV_per_atom": 84, "magnetic_order": "antiferromagnetic"}, "notes_on_the_results": {"notes": ["By Löwdin's projections, Cu's d orbitals hold 9.81 electrons, and dxy + dx²−y² − (dxz + dyz)/2 − dz² is −0.01, with z along the axis of Vzz. These counts move charge from anions to cations, so they compare only between sites with like neighbours, and to about 0.03 electron. A positive imbalance makes Vzz more positive, but uneven p orbitals, which aren't counted, often outweigh it.", "The remaining notes are on the crystal's structure and ground state.", "Without a U, the gap in r²SCAN of a compound with moments on an open d shell can be several times too narrow."]}, "run_times": {"this_property": ["r²SCAN single point with electric field gradients (16 atoms, 128 k-points, spin-polarised): 2.3 min on 16 vCPUs (AMD EPYC).", "r²SCAN single point (16 atoms, 128 k-points, spin-polarised): 3.7 min on 16 vCPUs (Intel Xeon).", "Together these used 95 vCPU-minutes."]}}